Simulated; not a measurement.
{"formula": "Zr3Ga2", "space_group": "P4/mbm", "property": "phonon-limited electrical resistivity", "method": {"name": "An attempt at harmonic phonons and their coupling to the electrons by linear response in r²SCAN, without spin–orbit coupling, and then at the Boltzmann equation, whose result our own script scales to the converged plasma energy", "program": "dft", "known_error": "In our tests it gave 0.35 to 1.6 times the measured resistivities of 37 compounds, and typically 0.85 times."}, "notes": ["Spin fluctuations are left out, and if they are strong here they would add to the resistivity.", "The remaining notes are on the crystal's structure and ground state.", "r²SCAN can give a metal moments that are too large, or that the real one lacks, and can choose the wrong order."], "caution": "Some of these results are doubtful; see the notes after them.", "structure": {"cell": {"a": 7.325, "c": 3.726}, "sites": [["Zr", "2a", 0, 0, 0], ["Zr", "4h", 0.1768, 0.6768, 0.5], ["Ga", "4g", 0.3779, 0.8779, 0]], "relaxed_in": "r²SCAN", "starting_structure": "a measured one from the Crystallography Open Database"}, "values": {"resistivity_300K_microohm_cm": null}, "ground_state": {"method": "r²SCAN", "program": "dft", "energy_above_hull_meV_per_atom": 0, "magnetic_order": "antiferromagnetic"}, "notes_on_the_results": {"notes": ["No value is given. The ground state has moments, which a run in PBEsol didn't keep, and this calculation is of the crystal without them.", "The run's numbers follow all the same. They may be far off.", "The DFT code relaxed the crystal again in r²SCAN, where its volume is 0.3% smaller. Linear response gave its harmonic phonons and their coupling to the electrons, on a mesh that stands for a supercell 13 Å wide. The electrons' smearing of 0.4 eV, with which the phonons were calculated, can hide a weak charge-density wave. For the sums over the Fermi surface, the phonons and their coupling were interpolated onto a much denser mesh.", "By the Boltzmann equation, phonons give a perfect crystal 59.5 μΩ cm at 300 K, as the inverse of its mean conductivity. It is 64.7 in the plane of a and b, and 51.3 along c.", "Carriers, in r²SCAN: a plasma energy of 3.63 eV, 1.00 states per eV per atom at the Fermi level, and a root mean square speed of 0.32 × 10⁶ m/s. The plasma energy is a root mean square over directions. It is 3.33 in the plane of a and b, and 4.17 along c.", "Scattering: λ = 0.63, and λ_tr = 0.70 with each collision counted by how much it turns the current. Half of λ_tr comes from phonons under 13.2 meV. The lifetime, by Drude's formula, is 6.22 fs.", "In μΩ cm, the resistivity is 1207 λ_tr over the square of the plasma energy in eV, times 0.97 for how fully 300 K excites the phonons, and times 0.96 for the rest: the current favours the states that scatter least, and the bands change within kT of the Fermi level. With only the temperature and the phonons' excitation changed, as in Ziman's formula, it rises by 0.352% per K at 300 K, and falls to 10.9 μΩ cm at 77 K, where that formula errs high. Half of the resistivity at 77 K comes from phonons under 11.5 meV.", "The mean free path, weighted by the current, is 2.34 nm. That is so short that a real crystal's resistivity would begin to saturate, below this value. A square wire 8 nm wide along c, the best of three directions at right angles, would have 61.2 μΩ cm, if its walls scatter every electron diffusely. Wires in other directions may differ: in our two tests on cubic metals, they gave up to 7% more in NiAl, and about twice as much in ReO₃.", "By Drude's formula, the resistivity is scaled from the plasma energy on the Fermi surface's mesh to the converged one. The mean free path isn't scaled, and its change with the mesh isn't given. With an eighth of the points on the mesh for the Fermi surface, the resistivity comes out 1% lower, and the wire's differs by 1%. The full mesh's density of states is within 3% of the converged one. The phonons' own mesh wasn't refined. At q = (0.5, 0, 0) and q = (0.5, 0, 0.5) in the reciprocal axes of the cell that is given, where a distortion would double the primitive cell, the phonons are merely interpolated, so an instability there could be missed."]}, "run_times": {"this_property": ["r²SCAN single point, 2 runs (10 atoms): 7 s (48 k-points) and 17 s (448 k-points) on 4 vCPUs (Intel Xeon).", "r²SCAN relaxation (10 atoms, 180 k-points, 5 steps): 28 s on 4 vCPUs (Intel Xeon).", "r²SCAN DFPT electron–phonon coupling with its ground state, Boltzmann resistivity and Eliashberg equations (10 atoms, 216 k-points, 8-point q-mesh, 4,096-point fine k- and q-mesh): 39 min on 60 vCPUs (Intel Xeon).", "Together these used 39 vCPU-hours."]}}